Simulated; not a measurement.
{"formula": "In2V3Cl8", "space_group": "C2/m", "property": "effective masses", "method": {"name": "r²SCAN+U+rVV10 without spin–orbit coupling or phonons, as the bare bands' conductivity masses, averaged over each edge's carriers at 300 K", "program": "The DFT code and BoltzTraP2 26.3.1"}, "notes": ["The layers lie in the bc plane.", "A carrier's mass is the harmonic mean over directions.", "The distance to the next band is the least at one k-point, among the states within 0.1 eV of the edge.", "The masses are averaged over magnetic domains.", "Spin–orbit coupling on its heavy atoms can change the masses markedly.", "The moments are held in their order, which a real crystal may have lost at 300 K. Another order, even of nearly the same energy, can halve or double a heavy mass.", "These masses can depend strongly on the U, and with the same U two codes differed by a quarter in one of our tests. Real carriers in such a crystal may hop as small polarons, which are left out.", "The remaining notes are on the crystal's structure and ground state.", "In our tests on five chlorides and bromides, the gap in r²SCAN with a U was up to 1.5 eV too narrow.", "r²SCAN+U+rVV10 can choose the wrong magnetic order, or give one to a crystal that really has none."], "caution": "Some of these results are doubtful; see the notes after them.", "values": {"electron_mass_mₑ": 2.5, "electron_masses_by_direction_mₑ": {"along b": 2.1, "at 2° from the normal to the ab plane": 2.2, "at 2° from a": 3.8}, "electron_mass_within_layers_mₑ": 2.2, "electron_density_of_states_mass_mₑ": 3.0, "effective_density_of_conduction_states_at_300_K_per_cm3": 1.3e+20, "distance_to_the_next_conduction_band_of_its_spin_eV": 0.02, "hole_mass_mₑ": 11, "hole_masses_by_direction_mₑ": {"at 5° from the normal to the bc plane": 7.4, "at 5° from c": 11, "along b": 24}, "hole_mass_within_layers_mₑ": 15, "hole_density_of_states_mass_mₑ": 8.0, "effective_density_of_valence_states_at_300_K_per_cm3": 5.7e+20, "distance_to_the_next_valence_band_of_its_spin_eV": 0.0}, "structure": {"cell": {"a": 15.637, "b": 7.291, "c": 6.302, "beta": 106.33}, "sites": [["In", "4i", 0.2791, 0, 0.8456], ["V", "2a", 0, 0, 0], ["V", "4h", 0, 0.2546, 0.5], ["Cl", "4i", 0.092, 0, 0.3973], ["Cl", "4i", 0.4007, 0, 0.5665], ["Cl", "8j", 0.0918, 0.2393, 0.8917]], "relaxed_in": "r²SCAN+U+rVV10 (U = 1 eV on V)", "starting_structure": "a calculated one from the Alexandria database"}, "ground_state": {"method": "r²SCAN+U+rVV10", "program": "dft", "energy_above_hull_meV_per_atom": 44, "magnetic_order": "antiferromagnetic"}, "notes_on_the_results": {"notes": ["The magnetic cell is twice as large as the crystal's primitive cell. That folds the bands, so the next band can be the same one, brought from another wavevector."], "on_the_method": {"known_error": "We have no test on magnets or on bands as narrow as its holes', whose masses depend strongly on the functional and the U, and whose real carriers often hop as small polarons."}}, "run_times": {"this_property": ["r²SCAN+U+rVV10 single point with band energies, 6 runs (26 atoms, 64 k-points, spin-polarised): from 54 s (bands at 14 k-points) to 8.6 min (bands at 320 k-points) on 16 vCPUs (Intel Xeon), summing to 29 min.", "BoltzTraP2, band interpolation and Boltzmann transport (26 atoms, 26 bands, 585 irreducible k-points): 48 s on 4 vCPUs (AMD EPYC).", "Together these used 7.7 vCPU-hours."]}}